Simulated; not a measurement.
{"formula": "BaPd2Si", "space_group": "P6_3/mmc", "property": "electric field gradients and quadrupole couplings", "method": {"name": "r²SCAN", "program": "our DFT code", "known_error": "In our tests on 74 crystals, 83 quadrupole couplings of various elements lay typically 10% from the measured ones, and within 25% four times in five, though small ones can be far off."}, "notes": ["The gradients are for atoms at rest. Vzz is the tensor's principal value of largest size. A coupling is the size of eQVzz/h, for the isotope's tabulated quadrupole moment Q (Stone, IAEA, INDC(NDS)-0833, 2021).", "The gradient at Pd is what is left of large parts that cancel. In our repeats of gradients over 0.3 × 10²¹ V/m² that passed our other checks, our DFT code's and VASP's sizes differed by over a quarter at 3 of 36 sites of Pd and 12 of 55 of Pt."], "caution": "Some of these results are doubtful; see the notes after them.", "structure": {"cell": {"a": 4.309, "c": 11.311}, "sites": [["Ba", "2c", "1/3", "2/3", 0.25], ["Pd", "4f", "1/3", "2/3", 0.5443], ["Si", "2a", 0, 0, 0]], "relaxed_in": "r²SCAN", "starting_structure": "a calculated one from the Alexandria database"}, "values": {"sites": {"Ba": {"Vzz_1e21_V_per_m2": -18.6, "asymmetry": 0.0, "Vzz_axis": "along c (towards a neighbouring Pd)", "isotope": "137Ba", "quadrupole_coupling_size_MHz": 106, "highest_NQR_line_MHz": 53.0}, "Pd": {"Vzz_1e21_V_per_m2": 9.96, "asymmetry": 0.0, "isotope": "105Pd", "quadrupole_coupling_size_MHz": 159, "highest_NQR_line_MHz": 47.7}, "Si": {"Vzz_1e21_V_per_m2": 2.94, "asymmetry": 0.0}}}, "ground_state": {"method": "r²SCAN", "program": "our DFT code", "energy_above_hull_meV_per_atom": 48, "magnetic_order": "none"}, "notes_on_the_results": {"notes": ["At Pd and Si, a coarser mesh of k-points may change the gradient by up to a quarter, or by 0.04 × 10²¹ V/m² where it is small.", "The remaining notes are on the crystal's structure and ground state.", "Another structure of this formula, one from OQMD in space group Pnma, lies 44 meV per atom below the crystal."]}, "run_times": {"this_property": ["Our DFT code, r²SCAN single point with electric field gradients (8 atoms, 2,888 k-points): 18 s on 16 vCPUs (Intel Xeon).", "Our DFT code, r²SCAN single point with electric field gradients (8 atoms, 1,350 k-points): 32 s on 4 vCPUs (Intel Xeon).", "Together these used 6.9 vCPU-minutes."]}}